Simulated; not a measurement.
{"formula": "Ba2HoSbO6", "space_group": "Fm-3m", "property": "Seebeck coefficient against doping and temperature", "of": {"carriers": "electrons"}, "method": {"name": "Boltzmann equation at a constant relaxation time, on HSE06's bands without spin–orbit coupling, as our own script fitted them to its levels and r²SCAN's", "program": "Our DFT code and BoltzTraP2 26.3.1", "known_error": "In our only tests with gaps over 1 eV in r²SCAN, on three oxides and TiCoSb, whose gaps reach 2.2 eV, it fell short of all 14 measured coefficients, typically by a third. Those tests were with spin–orbit coupling."}, "notes": ["BoltzTraP2 interpolated the bands from 69 k-points that symmetry leaves distinct, and misses further points near the edges by about 1 meV.", "Each mass is that of one parabolic band with as many electrons and the same conductivity or Seebeck coefficient.", "While one sign of carrier conducts, the coefficient depends on how the relaxation time changes with energy, and not on its length. The second set of values has scattering in proportion to the density of states, which in doped crystals missed measurements by more, nearly always falling short, and sometimes had the wrong sign.", "Doping only moves the Fermi level in the static crystal's bands, which is crude at 10²¹ per cm³. Phonon drag and polarons are left out, and whether the crystal can be so doped or so heated isn't calculated.", "The remaining notes are on the crystal's structure and ground state.", "Ho is calculated as trivalent, with its 4f electrons held in the core, so their moment and levels are left out. Its PAW file is pslibrary's, regenerated with an added f projector that was set by agreement with VASP.", "The gap in r²SCAN is usually too narrow, but the 4f levels that are left out, above all Pr's and Tb's, can really lie inside a wide gap, and make the real one narrower still.", "The ground state's values with spin–orbit coupling are our DFT code's without it, plus the changes that VASP finds in r²SCAN, since our DFT code can't add it with our PAW files that hold 4f electrons in the core."], "caution": "Some of these results are doubtful; see the notes after them.", "structure": {"cell": {"a": 8.412}, "sites": [["Ba", "8c", 0.25, 0.25, 0.25], ["Ho", "4a", 0, 0, 0], ["Sb", "4b", 0.5, 0.5, 0.5], ["O", "24e", 0.2632, 0, 0]], "relaxed_in": "r²SCAN", "starting_structure": "a calculated one from the Materials Project"}, "values": {"net_doping_per_cm3": [1e+18, 1e+19, 1e+20, 1e+21], "seebeck_coefficient_microvolt_per_K": {"300 K": [-367, -180, -53, null], "600 K": [-458, -264, -103, null], "900 K": [-520, -325, -156, null]}, "seebeck_coefficient_with_scattering_by_density_of_states_microvolt_per_K": {"300 K": [-317, -138, -30, null], "600 K": [-406, -214, -59, null], "900 K": [-456, -261, -85, null]}, "conductivity_over_relaxation_time_1e18_per_ohm_m_s": {"300 K": [0.074, 0.73, 6.7, null], "600 K": [0.071, 0.7, 6.6, null], "900 K": [0.067, 0.67, 6.3, null]}, "fermi_level_above_the_conduction_band_bottom_eV": {"300 K": [-0.04, 0.03, 0.2, null], "600 K": [-0.15, -0.02, 0.19, null], "900 K": [-0.27, -0.08, 0.16, null]}, "conductivity_mass_in_electron_masses": {"300 K": [0.38, 0.39, 0.42, null], "600 K": [0.4, 0.4, 0.43, null], "900 K": [0.42, 0.42, 0.45, null]}, "seebeck_mass_in_electron_masses": {"300 K": [0.37, 0.37, 0.38, null], "600 K": [0.38, 0.38, 0.4, null], "900 K": [0.41, 0.41, 0.46, null]}, "highest_power_factor_over_relaxation_time_1e10_W_per_m_K2_s": {"300 K": 5.1, "600 K": 18, "900 K": 36}, "doping_at_that_power_factor_per_cm3": {"300 K": 6e+20, "600 K": 7e+20, "900 K": 8e+20}, "seebeck_coefficient_at_that_power_factor_microvolt_per_K": {"300 K": -40, "600 K": -72, "900 K": -99}, "with_a_coefficient_of_at_least_100_microvolt_per_K": {"highest_power_factor_over_relaxation_time_1e10_W_per_m_K2_s": {"300 K": 2.5, "600 K": 7.1, "900 K": 35}, "doping_at_that_power_factor_per_cm3": {"300 K": 2e+19, "600 K": 7e+19, "900 K": 7e+20}, "seebeck_coefficient_at_that_power_factor_microvolt_per_K": {"300 K": -129, "600 K": -126, "900 K": -101}}, "gap_of_these_bands_eV": 5.61}, "ground_state": {"method": "r²SCAN", "program": "our DFT code", "energy_above_hull_meV_per_atom": 0, "magnetic_order_without_4f_moments": "none"}, "notes_on_the_results": {"notes": ["The bands are r²SCAN's, corrected by a fit to HSE06's own levels at 56 k-points. Near the edges the fit misses a point that is left out of it by about 1 meV, on average.", "The bands have a gap of 5.61 eV, against a gap of 4.63 eV in r²SCAN. The 4f electrons of Ho are held in the core. That leaves out their moments, which would scatter the carriers, and their levels, which may lie in the gap and trap them.", "Within 0.3 eV of their bottom, the conduction bands have minima at Γ (one valley).", "These bands leave out spin–orbit coupling, which our DFT code can't give with the PAW files that we made to hold 4f in the core. It would change the coefficient wherever it splits or moves a band's edge. In VASP's r²SCAN, the bands have a gap of 4.61 eV with it, and a gap of 4.61 eV without.", "A null Seebeck coefficient at one doping is where the Fermi level would lie over 0.5 eV beyond the gap, which wasn't calculated.", "The highest power factor is sought among the dopings of 10¹⁷ to 10²¹ per cm³ that give the coefficient the carriers' own sign, and leave the Fermi level within 0.5 eV of the gap. At 300, 600 and 900 K it is still rising at one of those limits. At 300, 600 and 900 K its coefficient is under 100 μV/K in size, so the carriers' own conduction of heat would leave a poor thermoelectric."]}, "run_times": {"this_property": ["Our DFT code, r²SCAN single point with band energies, 4 runs (10 atoms, 4×4×4 k-mesh): from 6 s (bands at 10 k-points) to 10 s (bands at 63 k-points) on 4 vCPUs (Intel Xeon), summing to 30 s.", "Gaussian-process model of a hybrid's correction to the bands, 3 runs: 1 to 2 s each on 4 vCPUs (Intel Xeon), summing to 4 s.", "Our DFT code, HSE06 single point with band energies, 2 runs (10 atoms, 4×4×4 k-mesh, light settings): 1.9 min (bands at 20 k-points) and 3.2 min (bands at 28 k-points) on 16 vCPUs (AMD EPYC).", "BoltzTraP2, band interpolation and Boltzmann transport (10 atoms, 12 bands, 69 irreducible k-points): 6 s on 4 vCPUs (Intel Xeon).", "BoltzTraP2, band interpolation and search for valleys (10 atoms, 12 bands, 69 irreducible k-points): 2 s on 4 vCPUs (Intel Xeon).", "Together these used 84 vCPU-minutes."]}}